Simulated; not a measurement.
{"material": "NiSi on InAlAs₂(001)", "family": "semiconductors under one contact", "design": {"semiconductor": "InAlAs2", "face": "(001)", "contact": "NiSi"}, "name": "NiSi on InAlAs₂(001)", "semiconductor": "InAlAs2", "semiconductor_face": "(001)", "contact": "NiSi", "contact_structure": "MnP type", "contact_space_group": "Pnma", "spin": "none, so any magnetic order is left out", "terminating_element": null, "segregated_element": null, "method": "Periodic cells of alternating semiconductor and contact, each with two interfaces and its own orientation of the contact, which takes the strain. The learned potential PET-MAD chose each cell's endings and arrangement. Our DFT code then relaxed all but the semiconductor's middle in r²SCAN (PAW, 480 eV). A barrier joins r²SCAN's Fermi level to the bulk's HSE06 band edges through the electrostatic potential in that middle, with spin–orbit coupling in the valence edge. It and the interface energy are means of the cell's two interfaces. The interface energy is against the bulk semiconductor and the strained contact, whose strain energy is the learned potential's, at the chemical potentials given, which are in the middle of any range that is left free, and against the pure element for any added atoms. That with no reservoir has each cell at the potentials that favour it least, of those that the two crystals allow with the difference between the two mixed elements held as given. A relaxation has settled once its forces are under 0.12 eV/Å and the next step promises under 0.03 eV, or once they are under 0.35 eV/Å and two steps have gained under 0.03 eV.", "check_against_measurements": {"summary": "The calculated electron barriers were compared with 84 published values, for cleanly laid metals and a few silicides on 16 semiconductors, and their difference between two semiconductors under one contact was 0.42 eV off (root mean square), or 0.38 eV without two partly finished cases. Diamond, SiC, GaN and ZnO were then set aside, as their barriers had been 0.6 to 1.2 eV off in separate checks of changing the contact, and on the other eleven it was 0.30 eV off, against 0.58 eV for predicting none, with barriers that were 0.16 eV too low on average, and nearly 0.4 eV on ZnS, ZnTe and CdTe. The difference between two contacts on one III–V crystal was worse than predicting none, and so was that between two nitrides or other such compounds on Si or Ge. On Ge, counting a later comparison, six of the seven contacts that were calculated under 0.35 eV measure 0.49 to 0.60. The ordered alloys, InAs, GaSb, AlSb, AlP, BP, BAs, BeTe, CdSe, the polar faces of CdS, compound contacts on any of these but Si and Ge, hole barriers, interface energies and the effect of changing the face are unchecked.", "properties": {"electron barrier": {"bar": "missed, with an error in a change of 0.42 eV, against a bar of 0.40 and 1.50 for predicting no change, once two partly finished cases are counted", "least_change_taken_as_resolved": "0.45 eV"}}, "failed": {"a barrier's change between two contacts on one III–V crystal": "an error in a change of 0.22 eV, against a bar of 0.40 and 0.17 for predicting no change", "a barrier's change between two nitrides or other such compounds on Si or Ge": "an error in a change of 0.36 eV, against a bar of 0.40 and 0.26 for predicting no change"}}, "notes": ["arsenic's chemical potential is against its layers as r²SCAN relaxed them, which lie much further apart than in grey arsenic", "every interface is clean and at 0 K; the search lets the outer 3 to 4 Å of each crystal mix, which for a reactive metal can take up most or all of the contact, as that may be only 11 Å thick", "the search is short and can miss the lowest arrangement, and the barriers have no image lowering or band bending", "the k-mesh is shifted to leave out the zone's centre, so states at a band's very edge aren't sampled; a negative barrier means that the Fermi level lies in the band, and its size is rough", "VASP supplied the band edges' small steps from the k-mesh to the true extrema, and the spin–orbit shift", "the two mixed elements' chemical potentials differ as the energies of formation of InAs and AlAs do, or as nearly as the contact allows", "InAlAs₂ is an ordered crystal, which stands for the alloy with equal parts"], "caution": "Some of these results are doubtful; see the notes after them.", "electron_barrier_eV": 0.61, "hole_barrier_eV": 0.75, "hse06_band_gap_eV": 1.36, "interface_energy_J_per_m2": 1.28, "interface_energy_with_no_reservoir_J_per_m2": 1.76, "values_are": "means over the cells", "cells_without_a_result": 0, "barrier_standard_error_eV": 0.07, "barrier_standard_error_is": "from the difference between a cell's two interfaces", "chemical_potentials_against_the_elements_eV": {"In": -0.37, "Al": -0.85, "As": -0.37, "Ni": -0.48, "Si": -0.48}, "cells": [{"contact_face": "(110)", "contact_strains_percent": [5.5, -3.8], "area_angstrom2": 69.1, "formula": "Al16As36In16Ni36Si32", "electron_barrier_eV": 0.73, "hole_barrier_eV": 0.63, "interface_energy_J_per_m2": 1.11, "rough_electron_barriers_at_the_semiconductors_upper_and_lower_faces_from_the_field_in_its_middle_eV": [0.8, 0.66], "k_mesh": [4, 4, 1], "largest_force_eV_per_angstrom": 0.089, "relaxation_settled": true, "thickest_mixed_layer_angstrom": 0.0, "contact_atoms": 68, "contact_atoms_over_3.6_angstrom_from_the_semiconductors": 36, "structure_from_the_learned_potential": {"lattice_angstrom": [[8.311, 0.0, 0.0], [0.0, 8.311, 0.0], [3.807, 3.752, 36.746]], "species": ["Ni", "Ni", "Ni", "Ni", "Si", "Si", "Si", "Si", "Ni", "Ni", "Ni", "Ni", "Si", "Si", "Si", "Si", "Ni", "Ni", "Ni", "Ni", "As", "As", "As", "As", "In", "In", "In", "In", "As", "As", "As", "As", "Al", "Al", "Al", "Al", "As", "As", "As", "As", "In", "In", "In", "In", "As", "As", "As", "As", "Al", "Al", "Al", "Al", "As", "As", "As", "As", "In", "In", "In", "In", "As", "As", "As", "As", "Al", "Al", "Al", "Al", "As", "As", "As", "As", "In", "In", "In", "In", "As", "As", "As", "As", "Al", "Al", "Al", "Al", "As", "As", "As", "As", "Ni", "Ni", "Ni", "Ni", "Si", "Si", "Si", "Si", "Ni", "Ni", "Ni", "Ni", "Si", "Si", "Si", "Si", "Ni", "Ni", "Ni", "Ni", "Si", "Si", "Si", "Si", "Ni", "Ni", "Ni", "Ni", "Si", "Si", "Si", "Si", "Ni", "Ni", "Ni", "Ni", "Si", "Si", "Si", "Si", "Ni", "Ni", "Ni", "Ni", "Si", "Si", "Si", "Si"], "cartesian_positions_angstrom": [[3.626, 7.142, -15.496], [7.782, 2.986, -15.496], [7.811, 7.17, -15.324], [3.656, 3.015, -15.324], [1.606, 6.14, -14.932], [5.762, 1.985, -14.932], [3.531, 0.873, -14.555], [7.687, 5.029, -14.555], [5.625, 4.093, -14.154], [1.469, 8.249, -14.154], [1.452, 3.982, -14.094], [5.608, 8.137, -14.094], [4.516, 6.21, -13.514], [0.36, 2.055, -13.514], [7.64, 8.061, -12.968], [3.484, 3.905, -12.968], [6.562, 1.812, -12.771], [2.406, 5.967, -12.771], [2.524, 1.821, -12.768], [6.68, 5.976, -12.768], [0.427, 4.765, -12.101], [4.583, 0.61, -12.101], [5.644, 3.943, -11.823], [1.489, 8.098, -11.823], [2.058, 2.335, -10.335], [6.214, 6.49, -10.335], [2.135, 6.012, -10.148], [6.291, 1.857, -10.148], [4.22, 6.243, -8.597], [0.065, 2.087, -8.597], [4.124, 2.091, -8.631], [8.279, 6.246, -8.631], [0.026, -0.013, -7.251], [-0.025, 4.188, -7.255], [4.131, 8.344, -7.255], [4.182, 4.143, -7.252], [6.234, 0.004, -5.93], [6.235, 4.154, -5.895], [2.08, -0.002, -5.895], [2.078, 4.16, -5.93], [6.233, 6.233, -4.298], [6.233, 2.078, -4.298], [2.078, 6.233, -4.298], [2.078, 2.078, -4.298], [0.0, 6.233, -2.695], [0.0, 2.078, -2.695], [4.156, 6.233, -2.695], [4.156, 2.078, -2.695], [0.0, 0.0, -1.348], [0.0, 4.156, -1.348], [4.156, 8.311, -1.348], [4.156, 4.156, -1.348], [6.233, 0.0, 0.0], [6.233, 4.156, 0.0], [2.078, 0.0, 0.0], [2.078, 4.156, 0.0], [6.233, 6.233, 1.603], [6.233, 2.078, 1.603], [2.078, 6.233, 1.603], [2.078, 2.078, 1.603], [0.0, 6.233, 3.206], [0.0, 2.078, 3.206], [4.156, 6.233, 3.206], [4.156, 2.078, 3.206], [0.0, 0.0, 4.554], [0.0, 4.156, 4.554], [4.156, 8.311, 4.554], [4.156, 4.156, 4.554], [6.23, -0.013, 5.913], [6.235, 4.154, 5.892], [2.08, -0.002, 5.892], [2.075, 4.143, 5.913], [2.052, 6.241, 7.501], [6.208, 2.086, 7.501], [6.25, 6.209, 7.522], [2.094, 2.053, 7.522], [8.298, 2.05, 9.082], [4.142, 6.206, 9.082], [4.164, 2.091, 9.152], [0.008, 6.246, 9.152], [4.204, 8.267, 10.426], [0.049, 4.112, 10.426], [8.218, 0.035, 10.508], [4.063, 4.191, 10.508], [2.084, 0.003, 11.682], [6.24, 4.159, 11.683], [6.174, 8.105, 11.976], [2.018, 3.949, 11.977], [6.612, 1.996, 13.122], [2.456, 6.152, 13.122], [6.8, 6.089, 13.188], [2.644, 1.933, 13.188], [0.54, 5.169, 13.645], [4.696, 1.013, 13.645], [2.516, 8.162, 14.03], [6.672, 4.006, 14.03], [4.537, 7.174, 14.564], [0.382, 3.018, 14.565], [0.481, 7.185, 14.638], [4.636, 3.029, 14.638], [7.782, 0.96, 14.764], [3.627, 5.116, 14.764], [6.666, 7.085, 15.283], [2.51, 2.929, 15.283], [5.671, 0.847, 15.785], [1.515, 5.003, 15.785], [1.525, 0.902, 15.806], [5.68, 5.058, 15.806], [7.807, 4.025, 16.383], [3.652, 8.18, 16.383], [1.378, 7.082, 16.71], [5.534, 2.926, 16.71], [3.464, 6.032, 17.115], [7.62, 1.876, 17.115], [7.635, 6.11, 17.184], [3.479, 1.955, 17.184], [2.433, 4.029, 17.686], [6.589, 8.184, 17.686], [5.525, 5.864, 18.051], [1.37, 1.708, 18.051], [0.312, 3.795, 18.583], [4.468, 7.95, 18.583], [4.51, 3.843, 18.58], [0.354, 7.998, 18.58], [6.598, 2.776, 19.04], [2.443, 6.932, 19.04], [0.121, 5.885, 19.454], [4.277, 1.73, 19.454], [2.228, 4.818, 19.918], [6.383, 0.663, 19.918], [6.437, 4.846, 19.971], [2.281, 0.691, 19.971], [1.26, 2.771, 20.451], [5.416, 6.927, 20.451], [4.295, 4.651, 20.804], [0.14, 0.495, 20.804]]}, "structure_relaxed_in_r2scan": {"lattice_angstrom": [[8.311, 0.0, 0.0], [0.0, 8.311, 0.0], [3.812, 3.749, 36.755]], "species": ["Ni", "Ni", "Ni", "Ni", "Si", "Si", "Si", "Si", "Ni", "Ni", "Ni", "Ni", "Si", "Si", "Si", "Si", "Ni", "Ni", "Ni", "Ni", "As", "As", "As", "As", "In", "In", "In", "In", "As", "As", "As", "As", "Al", "Al", "Al", "Al", "As", "As", "As", "As", "In", "In", "In", "In", "As", "As", "As", "As", "Al", "Al", "Al", "Al", "As", "As", "As", "As", "In", "In", "In", "In", "As", "As", "As", "As", "Al", "Al", "Al", "Al", "As", "As", "As", "As", "In", "In", "In", "In", "As", "As", "As", "As", "Al", "Al", "Al", "Al", "As", "As", "As", "As", "Ni", "Ni", "Ni", "Ni", "Si", "Si", "Si", "Si", "Ni", "Ni", "Ni", "Ni", "Si", "Si", "Si", "Si", "Ni", "Ni", "Ni", "Ni", "Si", "Si", "Si", "Si", "Ni", "Ni", "Ni", "Ni", "Si", "Si", "Si", "Si", "Ni", "Ni", "Ni", "Ni", "Si", "Si", "Si", "Si", "Ni", "Ni", "Ni", "Ni", "Si", "Si", "Si", "Si"], "cartesian_positions_angstrom": [[3.632, 7.192, -15.527], [7.788, 3.036, -15.527], [7.817, 7.223, -15.368], [3.661, 3.067, -15.368], [1.613, 6.158, -14.942], [5.768, 2.002, -14.942], [3.515, 0.918, -14.558], [7.671, 5.074, -14.558], [5.611, 4.098, -14.135], [1.455, 8.254, -14.135], [1.437, 3.988, -14.114], [5.592, 8.143, -14.114], [4.475, 6.219, -13.508], [0.32, 2.064, -13.508], [7.612, 8.046, -12.939], [3.456, 3.89, -12.939], [6.519, 1.797, -12.756], [2.364, 5.952, -12.756], [2.462, 1.825, -12.772], [6.618, 5.981, -12.772], [0.34, 4.81, -12.154], [4.496, 0.654, -12.154], [5.621, 3.913, -11.807], [1.465, 8.068, -11.807], [2.101, 2.364, -10.33], [6.257, 6.519, -10.33], [2.166, 5.939, -10.156], [6.321, 1.784, -10.156], [4.247, 6.23, -8.605], [0.091, 2.074, -8.605], [4.163, 2.074, -8.631], [8.319, 6.23, -8.631], [0.042, -0.022, -7.255], [-0.013, 4.17, -7.258], [4.142, 8.326, -7.258], [4.198, 4.134, -7.255], [6.245, 0.001, -5.918], [6.247, 4.152, -5.886], [2.092, -0.004, -5.886], [2.089, 4.157, -5.918], [6.233, 6.233, -4.298], [6.233, 2.078, -4.298], [2.078, 6.233, -4.298], [2.078, 2.078, -4.298], [0.0, 6.233, -2.695], [0.0, 2.078, -2.695], [4.156, 6.233, -2.695], [4.156, 2.078, -2.695], [0.0, 0.0, -1.348], [0.0, 4.156, -1.348], [4.156, 8.311, -1.348], [4.156, 4.156, -1.348], [6.233, 0.0, 0.0], [6.233, 4.156, 0.0], [2.078, 0.0, 0.0], [2.078, 4.156, 0.0], [6.233, 6.233, 1.603], [6.233, 2.078, 1.603], [2.078, 6.233, 1.603], [2.078, 2.078, 1.603], [0.0, 6.233, 3.206], [0.0, 2.078, 3.206], [4.156, 6.233, 3.206], [4.156, 2.078, 3.206], [0.0, 0.0, 4.554], [0.0, 4.156, 4.554], [4.156, 8.311, 4.554], [4.156, 4.156, 4.554], [6.231, -0.017, 5.917], [6.236, 4.147, 5.896], [2.08, -0.008, 5.896], [2.075, 4.139, 5.917], [2.059, 6.234, 7.504], [6.215, 2.078, 7.504], [6.256, 6.202, 7.521], [2.1, 2.046, 7.521], [8.305, 2.033, 9.084], [4.149, 6.188, 9.084], [4.165, 2.072, 9.149], [0.009, 6.227, 9.149], [4.222, 8.248, 10.436], [0.066, 4.092, 10.436], [8.231, 0.012, 10.516], [4.076, 4.168, 10.516], [2.095, -0.046, 11.683], [6.251, 4.11, 11.684], [6.193, 8.098, 11.968], [2.037, 3.942, 11.968], [6.573, 1.975, 13.14], [2.418, 6.13, 13.139], [6.74, 6.067, 13.226], [2.584, 1.912, 13.226], [0.499, 5.167, 13.647], [4.654, 1.012, 13.647], [2.486, 8.13, 14.043], [6.641, 3.975, 14.043], [4.528, 7.181, 14.57], [0.373, 3.026, 14.57], [0.466, 7.172, 14.674], [4.622, 3.017, 14.674], [7.787, 0.956, 14.746], [3.632, 5.111, 14.746], [6.653, 7.106, 15.295], [2.497, 2.95, 15.295], [5.677, 0.88, 15.773], [1.521, 5.035, 15.773], [1.522, 0.93, 15.789], [5.677, 5.086, 15.789], [7.82, 4.043, 16.376], [3.665, 8.199, 16.376], [1.376, 7.118, 16.72], [5.532, 2.962, 16.72], [3.471, 6.053, 17.116], [7.627, 1.898, 17.116], [7.64, 6.12, 17.184], [3.484, 1.965, 17.184], [2.422, 4.053, 17.673], [6.578, 8.208, 17.673], [5.534, 5.88, 18.047], [1.379, 1.724, 18.047], [0.314, 3.829, 18.584], [4.469, 7.984, 18.584], [4.495, 3.869, 18.592], [0.34, 8.025, 18.592], [6.602, 2.797, 19.027], [2.447, 6.953, 19.027], [0.136, 5.914, 19.462], [4.291, 1.758, 19.462], [2.252, 4.845, 19.907], [6.407, 0.69, 19.908], [6.453, 4.863, 19.952], [2.297, 0.707, 19.952], [1.271, 2.797, 20.44], [5.426, 6.952, 20.44], [4.315, 4.696, 20.832], [0.159, 0.54, 20.832]]}}, {"contact_face": "(001)", "contact_strains_percent": [4.6, -3.4], "area_angstrom2": 103.6, "formula": "Al23As48In24Ni60Si48", "electron_barrier_eV": 0.69, "hole_barrier_eV": 0.67, "interface_energy_J_per_m2": 1.37, "rough_electron_barriers_at_the_semiconductors_upper_and_lower_faces_from_the_field_in_its_middle_eV": [0.61, 0.77], "k_mesh": [4, 2, 1], "largest_force_eV_per_angstrom": 0.055, "relaxation_settled": true, "thickest_mixed_layer_angstrom": 0.2, "contact_atoms": 108, "contact_atoms_over_3.6_angstrom_from_the_semiconductors": 55, "structure_from_the_learned_potential": {"lattice_angstrom": [[8.311, 0.0, 0.0], [0.0, 12.467, 0.0], [0.274, -2.268, 35.477]], "species": ["Ni", "Ni", "Ni", "Ni", "Ni", "Ni", "Si", "Si", "Si", "Si", "Si", "Si", "Si", "Si", "Si", "Si", "Si", "Si", "Ni", "Ni", "Ni", "Ni", "Ni", "Ni", "Ni", "Ni", "Ni", "Ni", "Ni", "Ni", "As", "As", "As", "As", "As", "As", "In", "In", "In", "In", "In", "In", "As", "As", "As", "As", "As", "As", "Al", "Al", "Al", "Al", "Al", "Al", "As", "As", "As", "As", "As", "As", "In", "In", "In", "In", "In", "In", "As", "As", "As", "As", "As", "As", "Al", "Al", "Al", "Al", "Al", "Al", "As", "As", "As", "As", "As", "As", "In", "In", "In", "In", "In", "In", "As", "As", "As", "As", "As", "As", "Al", "Al", "Al", "Al", "Al", "Al", "As", "As", "As", "As", "As", "As", "In", "In", "In", "In", "In", "In", "As", "As", "As", "As", "Al", "As", "As", "Al", "Al", "Al", "Ni", "Ni", "Ni", "Ni", "Ni", "Ni", "Al", "Ni", "Ni", "Ni", "Ni", "Ni", "Si", "Si", "Si", "Si", "Si", "Si", "Ni", "Si", "Si", "Si", "Si", "Si", "Si", "Ni", "Ni", "Ni", "Ni", "Ni", "Ni", "Ni", "Ni", "Ni", "Ni", "Ni", "Ni", "Si", "Si", "Si", "Si", "Si", "Si", "Si", "Si", "Si", "Si", "Si", "Si", "Ni", "Ni", "Ni", "Ni", "Ni", "Ni", "Ni", "Ni", "Ni", "Ni", "Ni", "Ni", "Si", "Si", "Si", "Si", "Si", "Si", "Si", "Si", "Si", "Si", "Si", "Si", "Ni", "Ni", "Ni", "Ni", "Ni", "Ni"], "cartesian_positions_angstrom": [[2.743, 8.172, -15.665], [8.212, 4.024, -15.636], [5.432, 12.33, -15.58], [5.417, 6.094, -15.576], [2.679, 1.882, -15.55], [8.213, 10.244, -15.512], [7.683, 6.334, -15.102], [2.13, 4.296, -15.065], [4.91, 2.151, -14.977], [2.158, 10.491, -14.988], [4.934, 8.453, -14.958], [7.642, 12.536, -14.927], [1.828, 6.879, -14.122], [7.285, 2.749, -14.03], [4.535, 11.011, -13.979], [1.717, 0.565, -13.92], [4.444, 4.76, -13.917], [7.283, 8.908, -13.858], [1.208, 9.045, -13.599], [6.686, 5.03, -13.571], [1.25, 2.895, -13.571], [3.965, 0.831, -13.401], [4.069, 7.01, -13.439], [6.744, 11.182, -13.346], [8.242, 6.897, -12.982], [7.995, 0.951, -12.871], [5.375, 2.882, -12.85], [2.619, 11.112, -12.833], [2.364, 5.107, -12.876], [5.253, 9.168, -12.775], [6.078, 7.018, -12.135], [3.16, 3.018, -12.143], [8.481, 4.484, -12.155], [2.917, 8.744, -12.074], [5.848, 0.545, -11.965], [1.253, 12.42, -11.487], [6.12, 10.422, -10.634], [2.211, 6.27, -10.531], [6.269, 2.699, -10.231], [2.08, 10.291, -10.001], [2.186, 1.94, -9.909], [6.218, 5.619, -9.884], [8.114, 10.347, -8.732], [4.279, 10.423, -8.622], [0.158, 6.251, -8.689], [4.036, 6.211, -8.572], [8.28, 2.149, -8.572], [4.322, 2.062, -8.466], [-0.034, -0.013, -7.325], [8.365, 4.222, -7.235], [8.273, 8.296, -7.305], [4.194, -0.021, -7.201], [4.12, 4.158, -7.186], [4.156, 8.327, -7.273], [6.266, -0.014, -5.882], [6.252, 4.181, -5.91], [6.224, 8.302, -5.915], [2.051, -0.012, -5.942], [2.074, 4.149, -5.851], [2.055, 8.331, -5.938], [6.233, 10.389, -4.298], [6.233, 2.078, -4.298], [6.233, 6.233, -4.298], [2.078, 10.389, -4.298], [2.078, 2.078, -4.298], [2.078, 6.233, -4.298], [0.0, 10.389, -2.695], [0.0, 2.078, -2.695], [0.0, 6.233, -2.695], [4.156, 10.389, -2.695], [4.156, 2.078, -2.695], [4.156, 6.233, -2.695], [0.0, 0.0, -1.348], [8.311, 4.156, -1.348], [8.311, 8.311, -1.348], [4.156, 0.0, -1.348], [4.156, 4.156, -1.348], [4.156, 8.311, -1.348], [6.233, 0.0, 0.0], [6.233, 4.156, 0.0], [6.233, 8.311, 0.0], [2.078, 0.0, 0.0], [2.078, 4.156, 0.0], [2.078, 8.311, 0.0], [6.233, 10.389, 1.603], [6.233, 2.078, 1.603], [6.233, 6.233, 1.603], [2.078, 10.389, 1.603], [2.078, 2.078, 1.603], [2.078, 6.233, 1.603], [0.0, 10.389, 3.206], [0.0, 2.078, 3.206], [0.0, 6.233, 3.206], [4.156, 10.389, 3.206], [4.156, 2.078, 3.206], [4.156, 6.233, 3.206], [0.0, 0.0, 4.554], [8.311, 4.156, 4.554], [8.311, 8.311, 4.554], [4.156, 0.0, 4.554], [4.156, 4.156, 4.554], [4.156, 8.311, 4.554], [6.238, 0.14, 5.87], [6.264, 4.177, 5.937], [6.248, 8.264, 5.882], [2.039, -0.067, 5.827], [2.118, 4.18, 6.034], [2.034, 8.158, 5.95], [6.181, 10.447, 7.266], [1.746, 10.306, 7.393], [2.507, 1.947, 7.446], [6.434, 6.231, 7.573], [6.394, 2.143, 7.609], [1.958, 6.244, 7.881], [4.002, 10.644, 8.69], [0.371, 2.122, 9.165], [4.368, 6.508, 9.232], [7.992, 10.41, 9.181], [3.627, 0.631, 9.644], [5.067, 2.741, 9.978], [7.772, 6.69, 9.974], [4.779, 8.792, 10.284], [1.756, 4.114, 10.332], [7.585, 0.067, 10.594], [7.171, 8.85, 10.787], [1.67, 6.593, 10.833], [4.12, 4.814, 10.88], [1.5, 0.712, 10.97], [3.932, 11.054, 10.994], [7.164, 2.684, 11.017], [1.494, 10.707, 11.034], [5.774, 6.744, 11.423], [5.474, 0.738, 11.483], [3.101, 2.546, 11.529], [8.241, 4.91, 11.572], [2.912, 8.826, 11.796], [5.934, 10.939, 11.958], [0.779, 8.41, 12.042], [6.112, 4.504, 12.102], [3.502, 6.589, 12.155], [0.759, 2.508, 12.202], [3.295, 0.357, 12.285], [7.878, 10.247, 12.696], [6.614, 8.213, 12.943], [0.865, 12.295, 13.086], [6.557, 2.028, 13.09], [3.796, 4.037, 13.08], [1.047, 6.083, 13.105], [3.803, 10.299, 13.212], [6.945, 12.28, 13.724], [4.442, 7.92, 13.702], [7.07, 5.934, 13.694], [1.577, 3.839, 13.784], [4.337, 1.723, 13.749], [1.644, 9.981, 13.802], [0.172, 1.763, 14.376], [0.216, 7.956, 14.278], [5.702, 3.826, 14.338], [2.847, 12.154, 14.413], [5.77, 10.046, 14.291], [2.971, 5.866, 14.36], [7.934, 4.116, 14.923], [7.976, 10.34, 14.983], [5.21, 6.144, 14.962], [2.413, 1.993, 14.962], [5.108, 12.384, 14.98], [2.485, 8.18, 14.908], [2.018, 4.561, 15.974], [2.001, 10.749, 15.972], [7.57, 6.654, 15.876], [4.775, 2.46, 15.919], [7.513, 0.418, 15.929], [4.838, 8.712, 15.895], [1.494, 6.893, 16.486], [1.464, 0.637, 16.509], [7.052, 8.953, 16.501], [4.272, 4.787, 16.479], [6.997, 2.761, 16.478], [4.233, 11.016, 16.509], [0.086, 4.842, 17.139], [0.071, 11.053, 17.142], [5.675, 6.884, 17.145], [2.87, 2.707, 17.147], [5.614, 0.646, 17.172], [2.901, 8.929, 17.129], [0.605, 2.479, 17.653], [0.647, 8.706, 17.742], [6.17, 4.566, 17.734], [3.378, 0.372, 17.737], [6.154, 10.771, 17.713], [3.432, 6.634, 17.659], [1.039, 6.19, 18.707], [1.034, 12.373, 18.719], [6.596, 8.24, 18.715], [3.822, 4.058, 18.67], [6.556, 2.023, 18.696], [3.782, 10.284, 18.71], [1.57, 3.845, 19.169], [1.54, 10.056, 19.318], [7.098, 5.928, 19.298], [4.335, 1.721, 19.295], [7.096, 12.127, 19.259], [4.352, 7.984, 19.256]]}, "structure_relaxed_in_r2scan": {"lattice_angstrom": [[8.311, 0.0, 0.0], [0.0, 12.467, 0.0], [0.289, -2.265, 35.503]], "species": ["Ni", "Ni", "Ni", "Ni", "Ni", "Ni", "Si", "Si", "Si", "Si", "Si", "Si", "Si", "Si", "Si", "Si", "Si", "Si", "Ni", "Ni", "Ni", "Ni", "Ni", "Ni", "Ni", "Ni", "Ni", "Ni", "Ni", "Ni", "As", "As", "As", "As", "As", "As", "In", "In", "In", "In", "In", "In", "As", "As", "As", "As", "As", "As", "Al", "Al", "Al", "Al", "Al", "Al", "As", "As", "As", "As", "As", "As", "In", "In", "In", "In", "In", "In", "As", "As", "As", "As", "As", "As", "Al", "Al", "Al", "Al", "Al", "Al", "As", "As", "As", "As", "As", "As", "In", "In", "In", "In", "In", "In", "As", "As", "As", "As", "As", "As", "Al", "Al", "Al", "Al", "Al", "Al", "As", "As", "As", "As", "As", "As", "In", "In", "In", "In", "In", "In", "As", "As", "As", "As", "Al", "As", "As", "Al", "Al", "Al", "Ni", "Ni", "Ni", "Ni", "Ni", "Ni", "Al", "Ni", "Ni", "Ni", "Ni", "Ni", "Si", "Si", "Si", "Si", "Si", "Si", "Ni", "Si", "Si", "Si", "Si", "Si", "Si", "Ni", "Ni", "Ni", "Ni", "Ni", "Ni", "Ni", "Ni", "Ni", "Ni", "Ni", "Ni", "Si", "Si", "Si", "Si", "Si", "Si", "Si", "Si", "Si", "Si", "Si", "Si", "Ni", "Ni", "Ni", "Ni", "Ni", "Ni", "Ni", "Ni", "Ni", "Ni", "Ni", "Ni", "Si", "Si", "Si", "Si", "Si", "Si", "Si", "Si", "Si", "Si", "Si", "Si", "Ni", "Ni", "Ni", "Ni", "Ni", "Ni"], "cartesian_positions_angstrom": [[2.712, 8.161, -15.674], [8.211, 4.0, -15.632], [5.395, 12.324, -15.577], [5.408, 6.092, -15.584], [2.659, 1.888, -15.557], [8.189, 10.232, -15.544], [7.678, 6.34, -15.1], [2.126, 4.305, -15.04], [4.899, 2.168, -14.946], [2.121, 10.508, -14.988], [4.914, 8.482, -14.978], [7.623, 12.559, -14.932], [1.81, 6.843, -14.135], [7.303, 2.718, -14.015], [4.504, 10.996, -13.963], [1.716, 0.547, -13.939], [4.47, 4.77, -13.909], [7.272, 8.906, -13.875], [1.205, 9.008, -13.638], [6.722, 4.996, -13.603], [1.278, 2.891, -13.534], [3.951, 0.828, -13.408], [4.051, 7.04, -13.475], [6.736, 11.161, -13.403], [8.213, 6.908, -12.995], [8.018, 0.919, -12.863], [5.389, 2.883, -12.829], [2.565, 11.084, -12.825], [2.408, 5.107, -12.876], [5.249, 9.159, -12.799], [6.053, 6.986, -12.153], [3.201, 3.076, -12.061], [8.519, 4.515, -12.142], [2.915, 8.739, -12.076], [5.842, 0.52, -11.986], [1.327, 12.503, -11.464], [6.115, 10.34, -10.669], [2.226, 6.26, -10.533], [6.228, 2.724, -10.252], [2.119, 10.34, -10.028], [2.194, 1.994, -9.858], [6.245, 5.63, -9.889], [8.126, 10.36, -8.772], [4.306, 10.411, -8.619], [0.175, 6.26, -8.674], [4.057, 6.209, -8.571], [8.245, 2.148, -8.59], [4.338, 2.053, -8.442], [-0.034, -0.018, -7.337], [8.358, 4.218, -7.246], [8.282, 8.314, -7.31], [4.192, -0.04, -7.19], [4.126, 4.157, -7.18], [4.157, 8.323, -7.268], [6.272, -0.014, -5.876], [6.256, 4.18, -5.899], [6.231, 8.303, -5.909], [2.049, -0.011, -5.934], [2.069, 4.152, -5.849], [2.057, 8.332, -5.928], [6.233, 10.389, -4.298], [6.233, 2.078, -4.298], [6.233, 6.233, -4.298], [2.078, 10.389, -4.298], [2.078, 2.078, -4.298], [2.078, 6.233, -4.298], [0.0, 10.389, -2.695], [0.0, 2.078, -2.695], [0.0, 6.233, -2.695], [4.156, 10.389, -2.695], [4.156, 2.078, -2.695], [4.156, 6.233, -2.695], [0.0, 0.0, -1.348], [8.311, 4.156, -1.348], [8.311, 8.311, -1.348], [4.156, 0.0, -1.348], [4.156, 4.156, -1.348], [4.156, 8.311, -1.348], [6.233, 0.0, 0.0], [6.233, 4.156, 0.0], [6.233, 8.311, 0.0], [2.078, 0.0, 0.0], [2.078, 4.156, 0.0], [2.078, 8.311, 0.0], [6.233, 10.389, 1.603], [6.233, 2.078, 1.603], [6.233, 6.233, 1.603], [2.078, 10.389, 1.603], [2.078, 2.078, 1.603], [2.078, 6.233, 1.603], [0.0, 10.389, 3.206], [0.0, 2.078, 3.206], [0.0, 6.233, 3.206], [4.156, 10.389, 3.206], [4.156, 2.078, 3.206], [4.156, 6.233, 3.206], [0.0, 0.0, 4.554], [8.311, 4.156, 4.554], [8.311, 8.311, 4.554], [4.156, 0.0, 4.554], [4.156, 4.156, 4.554], [4.156, 8.311, 4.554], [6.238, 0.165, 5.859], [6.27, 4.197, 5.929], [6.253, 8.261, 5.884], [2.031, -0.058, 5.82], [2.119, 4.186, 6.039], [2.033, 8.153, 5.961], [6.213, 10.464, 7.239], [1.784, 10.319, 7.392], [2.532, 1.946, 7.45], [6.434, 6.236, 7.592], [6.425, 2.173, 7.603], [1.921, 6.254, 7.922], [4.043, 10.687, 8.648], [0.378, 2.141, 9.172], [4.397, 6.493, 9.265], [8.003, 10.422, 9.188], [3.651, 0.642, 9.603], [5.114, 2.759, 9.978], [7.755, 6.658, 9.996], [4.752, 8.822, 10.256], [1.757, 4.104, 10.332], [7.596, 0.074, 10.593], [7.159, 8.84, 10.799], [1.658, 6.594, 10.827], [4.148, 4.793, 10.904], [1.509, 0.711, 10.983], [3.919, 11.074, 10.981], [7.197, 2.677, 11.035], [1.498, 10.672, 11.049], [5.758, 6.744, 11.454], [5.485, 0.737, 11.496], [3.136, 2.537, 11.506], [8.27, 4.89, 11.613], [2.912, 8.813, 11.796], [5.923, 10.923, 11.942], [0.778, 8.401, 12.061], [6.131, 4.481, 12.123], [3.483, 6.569, 12.162], [0.792, 2.499, 12.208], [3.306, 0.362, 12.265], [7.868, 10.249, 12.681], [6.605, 8.211, 12.963], [0.859, 12.298, 13.058], [6.57, 2.023, 13.092], [3.79, 4.028, 13.083], [1.038, 6.09, 13.112], [3.786, 10.295, 13.183], [6.949, 12.261, 13.73], [4.418, 7.908, 13.708], [7.066, 5.918, 13.708], [1.557, 3.843, 13.804], [4.337, 1.724, 13.751], [1.632, 9.988, 13.817], [0.179, 1.745, 14.387], [0.193, 7.956, 14.295], [5.705, 3.816, 14.362], [2.839, 12.16, 14.401], [5.75, 10.043, 14.293], [2.954, 5.868, 14.376], [7.931, 4.117, 14.944], [7.961, 10.358, 14.972], [5.208, 6.148, 14.967], [2.413, 2.014, 14.967], [5.109, 12.392, 14.988], [2.468, 8.194, 14.912], [2.028, 4.537, 15.98], [2.003, 10.738, 15.965], [7.569, 6.636, 15.891], [4.794, 2.442, 15.922], [7.517, 0.393, 15.92], [4.837, 8.689, 15.89], [1.501, 6.889, 16.487], [1.486, 0.63, 16.51], [7.05, 8.963, 16.505], [4.284, 4.786, 16.488], [7.023, 2.74, 16.501], [4.239, 11.031, 16.519], [0.102, 4.83, 17.159], [0.074, 11.054, 17.152], [5.676, 6.886, 17.158], [2.9, 2.699, 17.15], [5.631, 0.645, 17.191], [2.912, 8.935, 17.134], [0.627, 2.444, 17.686], [0.647, 8.689, 17.748], [6.178, 4.552, 17.746], [3.391, 0.366, 17.764], [6.152, 10.753, 17.741], [3.431, 6.621, 17.681], [1.043, 6.197, 18.716], [1.029, 12.391, 18.718], [6.58, 8.249, 18.734], [3.826, 4.065, 18.689], [6.571, 2.025, 18.73], [3.774, 10.304, 18.715], [1.57, 3.836, 19.179], [1.518, 10.067, 19.308], [7.096, 5.922, 19.298], [4.343, 1.717, 19.323], [7.082, 12.122, 19.278], [4.324, 7.995, 19.259]]}}, {"contact_face": "(001)", "contact_strains_percent": [6.2, -4.9], "area_angstrom2": 103.6, "formula": "Al24As47In25Ni72Si60", "electron_barrier_eV": 0.45, "hole_barrier_eV": 0.91, "interface_energy_J_per_m2": 1.35, "rough_electron_barriers_at_the_semiconductors_upper_and_lower_faces_from_the_field_in_its_middle_eV": [0.24, 0.67], "k_mesh": [4, 2, 1], "largest_force_eV_per_angstrom": 0.081, "relaxation_settled": true, "thickest_mixed_layer_angstrom": 0.1, "contact_atoms": 132, "contact_atoms_over_3.6_angstrom_from_the_semiconductors": 77, "structure_from_the_learned_potential": {"lattice_angstrom": [[4.156, 4.156, 0.0], [-12.467, 12.467, 0.0], [1.571, -2.697, 38.021]], "species": ["Ni", "Ni", "Ni", "Ni", "Ni", "Ni", "Si", "Si", "Si", "Si", "Si", "Si", "Si", "Si", "Si", "Si", "Si", "Si", "Ni", "Ni", "Ni", "Ni", "Ni", "Ni", "Ni", "Ni", "Ni", "Ni", "Ni", "Ni", "As", "As", "As", "As", "In", "As", "In", "In", "In", "In", "In", "As", "As", "As", "As", "As", "As", "In", "Al", "Al", "Al", "Al", "Al", "Al", "As", "As", "As", "As", "As", "As", "In", "In", "In", "In", "In", "In", "As", "As", "As", "As", "As", "As", "Al", "Al", "Al", "Al", "Al", "Al", "As", "As", "As", "As", "As", "As", "In", "In", "In", "In", "In", "In", "As", "As", "As", "As", "As", "As", "Al", "Al", "Al", "Al", "Al", "Al", "As", "As", "As", "As", "As", "As", "In", "In", "In", "In", "In", "In", "As", "As", "As", "As", "As", "As", "Al", "Al", "Al", "Al", "Al", "Al", "Ni", "Ni", "Ni", "Ni", "Ni", "Ni", "Ni", "Ni", "Ni", "Ni", "Ni", "Ni", "Si", "Si", "Si", "Si", "Si", "Si", "Si", "Si", "Si", "Si", "Si", "Si", "Ni", "Ni", "Ni", "Ni", "Ni", "Ni", "Ni", "Ni", "Ni", "Ni", "Ni", "Ni", "Si", "Si", "Si", "Si", "Si", "Si", "Si", "Si", "Si", "Si", "Si", "Si", "Ni", "Ni", "Ni", "Ni", "Ni", "Ni", "Ni", "Ni", "Ni", "Ni", "Ni", "Ni", "Si", "Si", "Si", "Si", "Si", "Si", "Si", "Si", "Si", "Si", "Si", "Si", "Ni", "Ni", "Ni", "Ni", "Ni", "Ni", "Ni", "Ni", "Ni", "Ni", "Ni", "Ni", "Si", "Si", "Si", "Si", "Si", "Si", "Si", "Si", "Si", "Si", "Si", "Si", "Ni", "Ni", "Ni", "Ni", "Ni", "Ni"], "cartesian_positions_angstrom": [[-2.686, 3.522, -15.413], [-2.022, 8.344, -15.403], [0.821, 2.838, -15.349], [-5.46, 9.034, -15.344], [-8.848, 9.752, -15.26], [-8.128, 14.628, -15.251], [-0.731, 4.636, -14.881], [-4.225, 5.316, -14.91], [-3.509, 10.164, -14.808], [2.763, 3.953, -14.77], [-10.372, 11.638, -14.665], [-6.937, 10.964, -14.683], [-5.757, 7.461, -13.757], [1.177, 6.12, -13.789], [0.503, 1.27, -13.717], [-2.306, 6.754, -13.805], [-4.898, 12.238, -13.705], [-8.352, 13.105, -13.577], [-0.289, 7.861, -13.338], [-3.768, 8.496, -13.306], [-0.967, 3.082, -13.247], [-10.121, 14.937, -13.09], [-6.34, 14.133, -13.116], [-7.253, 9.328, -13.22], [2.705, 4.894, -12.685], [-0.758, 5.472, -12.747], [-3.37, 10.871, -12.613], [-4.218, 6.056, -12.751], [-10.27, 12.548, -12.57], [-6.658, 11.694, -12.448], [-2.616, 4.29, -11.881], [-1.934, 8.793, -11.884], [0.841, 3.889, -11.783], [-8.758, 10.925, -11.888], [-8.134, 15.617, -11.591], [-5.358, 9.619, -11.923], [-6.274, 6.974, -10.287], [2.087, 6.162, -10.384], [-10.573, 13.98, -10.402], [-6.215, 13.447, -10.292], [-2.019, 6.525, -10.272], [-8.477, 10.268, -8.519], [-3.921, 10.459, -8.373], [-8.366, 14.47, -8.821], [-4.161, 6.38, -8.698], [0.048, 6.271, -8.66], [-0.04, 2.017, -8.663], [-6.167, 10.644, -9.612], [-4.131, 12.477, -7.046], [-8.42, 12.448, -7.304], [0.04, 8.382, -7.343], [-4.052, 8.32, -7.191], [-0.058, -0.071, -7.337], [0.001, 4.156, -7.324], [-6.325, 12.466, -5.902], [-10.465, 12.462, -5.931], [-1.977, 8.31, -5.892], [-6.147, 8.33, -5.849], [2.059, 4.134, -5.938], [-2.062, 4.166, -5.948], [-6.233, 10.389, -4.298], [-6.233, 14.545, -4.298], [-2.078, 6.233, -4.298], [-6.233, 6.233, -4.298], [2.078, 2.078, -4.298], [2.078, 6.233, -4.298], [-4.156, 10.389, -2.695], [-8.311, 10.389, -2.695], [0.0, 6.233, -2.695], [-4.156, 6.233, -2.695], [-8.311, 14.545, -2.695], [0.0, 2.078, -2.695], [-4.156, 12.467, -1.348], [-8.311, 12.467, -1.348], [0.0, 8.311, -1.348], [-4.156, 8.311, -1.348], [0.0, 0.0, -1.348], [0.0, 4.156, -1.348], [-6.233, 12.467, 0.0], [-10.389, 12.467, 0.0], [-2.078, 8.311, 0.0], [-6.233, 8.311, 0.0], [2.078, 4.156, 0.0], [-2.078, 4.156, 0.0], [-6.233, 10.389, 1.603], [-6.233, 14.545, 1.603], [-2.078, 6.233, 1.603], [-6.233, 6.233, 1.603], [2.078, 2.078, 1.603], [2.078, 6.233, 1.603], [-4.156, 10.389, 3.206], [-8.311, 10.389, 3.206], [0.0, 6.233, 3.206], [-4.156, 6.233, 3.206], [-8.311, 14.545, 3.206], [0.0, 2.078, 3.206], [-4.156, 12.467, 4.554], [-8.311, 12.467, 4.554], [0.0, 8.311, 4.554], [-4.156, 8.311, 4.554], [0.0, 0.0, 4.554], [0.0, 4.156, 4.554], [-6.241, 12.43, 5.899], [-10.405, 12.525, 5.894], [-2.054, 8.326, 5.984], [-6.211, 8.241, 5.896], [2.066, 4.193, 5.884], [-2.086, 4.145, 5.963], [-6.409, 14.571, 7.395], [-6.133, 10.314, 7.46], [2.003, 2.156, 7.495], [2.101, 6.197, 7.572], [-2.006, 6.221, 7.58], [-6.145, 6.263, 7.618], [-8.36, 10.199, 8.891], [-8.406, 14.363, 9.139], [-0.004, 1.975, 9.207], [-4.087, 10.289, 9.265], [0.018, 6.367, 9.366], [-4.027, 6.789, 9.358], [-5.068, 12.394, 10.101], [-8.432, 12.131, 10.403], [-11.873, 12.359, 10.52], [-2.213, 4.913, 10.511], [1.324, 4.379, 10.69], [-1.751, 9.822, 10.93], [-3.787, 8.647, 10.903], [-0.062, 8.007, 11.056], [-7.281, 9.692, 11.105], [-0.63, 3.171, 11.165], [-6.209, 14.484, 11.279], [-9.529, 15.074, 11.274], [-3.521, 11.263, 11.636], [-0.399, 5.675, 11.74], [-3.83, 6.3, 11.66], [-6.589, 12.067, 11.887], [3.124, 5.054, 12.048], [-10.047, 12.722, 12.023], [-5.706, 8.254, 12.093], [-1.99, 7.494, 12.144], [1.575, 6.799, 12.234], [0.972, 2.005, 12.338], [-8.041, 13.798, 12.449], [-4.715, 13.176, 12.478], [-3.575, 9.53, 13.093], [-6.871, 10.34, 13.266], [-4.182, 4.717, 13.221], [-0.679, 4.047, 13.296], [2.858, 3.362, 13.455], [-10.292, 11.062, 13.479], [-5.771, 6.589, 13.672], [-2.267, 5.903, 13.769], [-4.94, 11.443, 13.871], [1.212, 5.225, 13.876], [-8.32, 12.164, 13.973], [-11.84, 12.859, 13.97], [-7.986, 14.58, 14.647], [-8.679, 9.746, 14.609], [0.942, 2.804, 14.557], [-1.936, 8.328, 14.367], [-2.58, 3.479, 14.453], [-5.342, 8.999, 14.416], [-6.46, 12.723, 15.103], [-7.233, 7.852, 15.033], [-9.96, 13.426, 15.061], [-0.404, 6.499, 14.953], [-1.042, 1.647, 14.988], [-3.877, 7.167, 14.914], [-7.76, 16.225, 16.172], [-8.424, 11.367, 16.168], [1.176, 4.433, 16.094], [-1.639, 9.918, 15.94], [-2.327, 5.095, 16.004], [-5.02, 10.6, 16.03], [-6.201, 14.345, 16.65], [-6.94, 9.468, 16.605], [-9.709, 15.044, 16.62], [-0.125, 8.095, 16.533], [-0.778, 3.258, 16.564], [-3.561, 8.756, 16.531], [-6.539, 11.899, 17.299], [-3.158, 11.186, 17.221], [-10.034, 12.62, 17.303], [-0.472, 5.681, 17.196], [3.047, 5.001, 17.248], [-3.944, 6.35, 17.152], [-8.085, 13.767, 17.771], [-4.621, 13.065, 17.808], [0.852, 1.999, 17.718], [-1.99, 7.505, 17.715], [1.487, 6.833, 17.695], [-5.39, 8.206, 17.78], [-10.313, 10.998, 18.862], [-6.844, 10.292, 18.838], [2.792, 3.378, 18.824], [-4.201, 4.757, 18.75], [-0.726, 4.064, 18.775], [-3.445, 9.582, 18.767], [-11.874, 12.839, 19.294], [-8.355, 12.149, 19.353], [1.221, 5.214, 19.265], [-5.686, 6.604, 19.325], [-2.263, 5.903, 19.277], [-4.9, 11.455, 19.368], [-8.051, 14.57, 19.975], [-8.708, 9.731, 20.018], [0.899, 2.789, 19.929], [-1.887, 8.325, 19.948], [-2.602, 3.477, 19.913], [-5.277, 9.029, 20.006], [-6.5, 12.729, 20.532], [-7.215, 7.9, 20.58], [-10.003, 13.413, 20.453], [-0.383, 6.471, 20.423], [-1.05, 1.63, 20.4], [-3.817, 7.171, 20.497], [-7.786, 16.178, 21.53], [-8.44, 11.341, 21.591], [1.168, 4.39, 21.493], [-1.605, 9.929, 21.528], [-2.326, 5.072, 21.492], [-4.991, 10.643, 21.58], [-6.248, 14.343, 22.087], [-6.944, 9.517, 22.168], [-9.732, 15.021, 22.026], [-0.112, 8.075, 22.0], [-0.779, 3.235, 21.98], [-3.532, 8.771, 22.09]]}, "structure_relaxed_in_r2scan": {"lattice_angstrom": [[4.156, 4.156, 0.0], [-12.467, 12.467, 0.0], [1.592, -2.715, 38.035]], "species": ["Ni", "Ni", "Ni", "Ni", "Ni", "Ni", "Si", "Si", "Si", "Si", "Si", "Si", "Si", "Si", "Si", "Si", "Si", "Si", "Ni", "Ni", "Ni", "Ni", "Ni", "Ni", "Ni", "Ni", "Ni", "Ni", "Ni", "Ni", "As", "As", "As", "As", "In", "As", "In", "In", "In", "In", "In", "As", "As", "As", "As", "As", "As", "In", "Al", "Al", "Al", "Al", "Al", "Al", "As", "As", "As", "As", "As", "As", "In", "In", "In", "In", "In", "In", "As", "As", "As", "As", "As", "As", "Al", "Al", "Al", "Al", "Al", "Al", "As", "As", "As", "As", "As", "As", "In", "In", "In", "In", "In", "In", "As", "As", "As", "As", "As", "As", "Al", "Al", "Al", "Al", "Al", "Al", "As", "As", "As", "As", "As", "As", "In", "In", "In", "In", "In", "In", "As", "As", "As", "As", "As", "As", "Al", "Al", "Al", "Al", "Al", "Al", "Ni", "Ni", "Ni", "Ni", "Ni", "Ni", "Ni", "Ni", "Ni", "Ni", "Ni", "Ni", "Si", "Si", "Si", "Si", "Si", "Si", "Si", "Si", "Si", "Si", "Si", "Si", "Ni", "Ni", "Ni", "Ni", "Ni", "Ni", "Ni", "Ni", "Ni", "Ni", "Ni", "Ni", "Si", "Si", "Si", "Si", "Si", "Si", "Si", "Si", "Si", "Si", "Si", "Si", "Ni", "Ni", "Ni", "Ni", "Ni", "Ni", "Ni", "Ni", "Ni", "Ni", "Ni", "Ni", "Si", "Si", "Si", "Si", "Si", "Si", "Si", "Si", "Si", "Si", "Si", "Si", "Ni", "Ni", "Ni", "Ni", "Ni", "Ni", "Ni", "Ni", "Ni", "Ni", "Ni", "Ni", "Si", "Si", "Si", "Si", "Si", "Si", "Si", "Si", "Si", "Si", "Si", "Si", "Ni", "Ni", "Ni", "Ni", "Ni", "Ni"], "cartesian_positions_angstrom": [[-2.736, 3.524, -15.396], [-2.03, 8.362, -15.388], [0.764, 2.843, -15.317], [-5.449, 9.058, -15.345], [-8.878, 9.771, -15.254], [-8.199, 14.637, -15.228], [-0.793, 4.686, -14.86], [-4.241, 5.358, -14.884], [-3.507, 10.223, -14.801], [2.696, 4.002, -14.73], [-10.423, 11.647, -14.675], [-6.958, 10.982, -14.707], [-5.741, 7.487, -13.764], [1.153, 6.113, -13.771], [0.482, 1.24, -13.7], [-2.308, 6.763, -13.816], [-4.897, 12.278, -13.68], [-8.388, 13.105, -13.575], [-0.287, 7.888, -13.357], [-3.759, 8.532, -13.336], [-0.952, 3.096, -13.307], [-10.145, 14.942, -13.104], [-6.385, 14.155, -13.118], [-7.214, 9.34, -13.254], [2.685, 4.915, -12.622], [-0.803, 5.503, -12.7], [-3.327, 10.912, -12.603], [-4.22, 6.106, -12.73], [-10.299, 12.536, -12.568], [-6.693, 11.719, -12.479], [-2.602, 4.191, -11.904], [-1.938, 8.794, -11.912], [0.795, 3.882, -11.799], [-8.785, 10.914, -11.869], [-8.178, 15.62, -11.586], [-5.303, 9.746, -11.965], [-6.337, 6.939, -10.25], [2.196, 6.122, -10.353], [-10.538, 13.899, -10.387], [-6.232, 13.414, -10.334], [-1.948, 6.481, -10.309], [-8.502, 10.252, -8.498], [-3.966, 10.45, -8.332], [-8.342, 14.464, -8.796], [-4.146, 6.358, -8.748], [0.104, 6.259, -8.656], [0.031, 2.034, -8.604], [-6.198, 10.554, -9.639], [-4.14, 12.475, -7.027], [-8.412, 12.431, -7.29], [0.051, 8.37, -7.35], [-4.058, 8.283, -7.203], [-0.035, -0.067, -7.315], [0.022, 4.166, -7.297], [-6.327, 12.464, -5.884], [-10.45, 12.46, -5.908], [-1.979, 8.309, -5.897], [-6.146, 8.319, -5.844], [2.078, 4.14, -5.916], [-2.057, 4.168, -5.934], [-6.233, 10.389, -4.298], [-6.233, 14.545, -4.298], [-2.078, 6.233, -4.298], [-6.233, 6.233, -4.298], [2.078, 2.078, -4.298], [2.078, 6.233, -4.298], [-4.156, 10.389, -2.695], [-8.311, 10.389, -2.695], [0.0, 6.233, -2.695], [-4.156, 6.233, -2.695], [-8.311, 14.545, -2.695], [0.0, 2.078, -2.695], [-4.156, 12.467, -1.348], [-8.311, 12.467, -1.348], [0.0, 8.311, -1.348], [-4.156, 8.311, -1.348], [0.0, 0.0, -1.348], [0.0, 4.156, -1.348], [-6.233, 12.467, 0.0], [-10.389, 12.467, 0.0], [-2.078, 8.311, 0.0], [-6.233, 8.311, 0.0], [2.078, 4.156, 0.0], [-2.078, 4.156, 0.0], [-6.233, 10.389, 1.603], [-6.233, 14.545, 1.603], [-2.078, 6.233, 1.603], [-6.233, 6.233, 1.603], [2.078, 2.078, 1.603], [2.078, 6.233, 1.603], [-4.156, 10.389, 3.206], [-8.311, 10.389, 3.206], [0.0, 6.233, 3.206], [-4.156, 6.233, 3.206], [-8.311, 14.545, 3.206], [0.0, 2.078, 3.206], [-4.156, 12.467, 4.554], [-8.311, 12.467, 4.554], [0.0, 8.311, 4.554], [-4.156, 8.311, 4.554], [0.0, 0.0, 4.554], [0.0, 4.156, 4.554], [-6.236, 12.423, 5.906], [-10.403, 12.517, 5.888], [-2.052, 8.321, 5.983], [-6.212, 8.235, 5.868], [2.063, 4.19, 5.859], [-2.09, 4.134, 5.957], [-6.39, 14.569, 7.416], [-6.111, 10.282, 7.47], [1.997, 2.159, 7.482], [2.097, 6.176, 7.564], [-2.015, 6.21, 7.582], [-6.157, 6.268, 7.622], [-8.344, 10.134, 8.884], [-8.411, 14.327, 9.106], [-0.007, 1.959, 9.151], [-4.076, 10.288, 9.273], [0.009, 6.386, 9.359], [-4.029, 6.786, 9.361], [-5.071, 12.361, 10.119], [-8.42, 12.123, 10.334], [-11.91, 12.366, 10.489], [-2.21, 4.813, 10.453], [1.325, 4.386, 10.756], [-1.752, 9.87, 10.968], [-3.768, 8.633, 10.912], [-0.102, 8.023, 11.031], [-7.305, 9.715, 11.113], [-0.627, 3.149, 11.13], [-6.208, 14.48, 11.245], [-9.543, 15.068, 11.25], [-3.476, 11.304, 11.695], [-0.452, 5.701, 11.691], [-3.764, 6.262, 11.625], [-6.627, 12.073, 11.877], [3.14, 5.045, 12.046], [-10.049, 12.705, 11.946], [-5.698, 8.315, 12.092], [-2.006, 7.533, 12.162], [1.578, 6.799, 12.198], [0.979, 1.99, 12.315], [-8.058, 13.805, 12.423], [-4.739, 13.168, 12.47], [-3.567, 9.545, 13.109], [-6.892, 10.359, 13.267], [-4.154, 4.71, 13.2], [-0.643, 4.054, 13.239], [2.881, 3.374, 13.42], [-10.294, 11.072, 13.42], [-5.744, 6.608, 13.657], [-2.237, 5.913, 13.743], [-4.954, 11.454, 13.877], [1.224, 5.249, 13.851], [-8.344, 12.192, 13.966], [-11.81, 12.881, 13.974], [-7.987, 14.605, 14.618], [-8.711, 9.758, 14.602], [0.968, 2.825, 14.534], [-1.901, 8.346, 14.386], [-2.543, 3.502, 14.432], [-5.344, 9.021, 14.435], [-6.486, 12.715, 15.121], [-7.24, 7.854, 15.03], [-9.949, 13.428, 15.095], [-0.371, 6.492, 14.954], [-1.019, 1.653, 14.97], [-3.854, 7.182, 14.906], [-7.776, 16.234, 16.154], [-8.464, 11.373, 16.149], [1.167, 4.458, 16.058], [-1.631, 9.953, 15.944], [-2.311, 5.116, 15.985], [-5.054, 10.628, 16.042], [-6.244, 14.336, 16.656], [-6.978, 9.467, 16.608], [-9.73, 15.046, 16.625], [-0.108, 8.1, 16.512], [-0.775, 3.254, 16.557], [-3.564, 8.774, 16.523], [-6.588, 11.893, 17.323], [-3.175, 11.194, 17.235], [-10.058, 12.607, 17.327], [-0.463, 5.682, 17.199], [3.033, 5.001, 17.237], [-3.923, 6.362, 17.151], [-8.122, 13.776, 17.8], [-4.662, 13.069, 17.823], [0.838, 2.006, 17.745], [-1.975, 7.545, 17.712], [1.491, 6.853, 17.71], [-5.397, 8.227, 17.778], [-10.315, 10.974, 18.868], [-6.855, 10.27, 18.845], [2.803, 3.378, 18.819], [-4.16, 4.762, 18.734], [-0.698, 4.06, 18.768], [-3.433, 9.592, 18.784], [-11.862, 12.846, 19.31], [-8.369, 12.154, 19.378], [1.245, 5.23, 19.26], [-5.65, 6.617, 19.319], [-2.224, 5.934, 19.253], [-4.915, 11.459, 19.383], [-8.059, 14.583, 19.998], [-8.716, 9.73, 20.047], [0.911, 2.802, 19.953], [-1.843, 8.351, 19.955], [-2.571, 3.502, 19.927], [-5.268, 9.039, 20.036], [-6.514, 12.718, 20.569], [-7.212, 7.881, 20.582], [-10.001, 13.393, 20.506], [-0.347, 6.476, 20.442], [-1.032, 1.615, 20.435], [-3.778, 7.182, 20.511], [-7.822, 16.192, 21.555], [-8.478, 11.351, 21.619], [1.154, 4.42, 21.484], [-1.581, 9.955, 21.541], [-2.308, 5.114, 21.472], [-5.018, 10.666, 21.615], [-6.289, 14.339, 22.098], [-6.965, 9.496, 22.165], [-9.778, 15.016, 22.044], [-0.085, 8.082, 22.009], [-0.797, 3.238, 21.984], [-3.518, 8.787, 22.103]]}}, {"contact_face": "(100)", "contact_strains_percent": [5.5, 5.3], "area_angstrom2": 103.6, "formula": "Al24As54In25Ni61Si50", "electron_barrier_eV": 0.57, "hole_barrier_eV": 0.79, "interface_energy_J_per_m2": 1.3, "rough_electron_barriers_at_the_semiconductors_upper_and_lower_faces_from_the_field_in_its_middle_eV": [0.4, 0.75], "k_mesh": [4, 2, 1], "largest_force_eV_per_angstrom": 0.086, "relaxation_settled": true, "thickest_mixed_layer_angstrom": 0.3, "contact_atoms": 111, "contact_atoms_over_3.6_angstrom_from_the_semiconductors": 69, "structure_from_the_learned_potential": {"lattice_angstrom": [[4.156, 4.156, 0.0], [-12.467, 12.467, 0.0], [-0.004, -0.935, 38.058]], "species": ["Ni", "Ni", "Ni", "Ni", "Ni", "Ni", "Ni", "Ni", "Ni", "Ni", "Si", "Si", "Si", "Si", "Si", "Ni", "Si", "Ni", "Si", "Si", "Si", "Si", "Ni", "Ni", "Ni", "Ni", "Ni", "Ni", "As", "Ni", "Ni", "Ni", "As", "As", "As", "As", "As", "In", "In", "In", "In", "In", "In", "As", "As", "As", "As", "As", "As", "Al", "Al", "Al", "Al", "Al", "Al", "As", "As", "As", "As", "As", "As", "In", "In", "In", "In", "In", "In", "As", "As", "As", "As", "As", "As", "Al", "Al", "Al", "Al", "Al", "Al", "As", "As", "As", "As", "As", "As", "In", "In", "In", "In", "In", "In", "As", "As", "As", "As", "As", "As", "Al", "Al", "Al", "Al", "Al", "Al", "As", "As", "As", "As", "As", "As", "In", "In", "In", "In", "In", "In", "As", "As", "As", "As", "As", "As", "Al", "Al", "Al", "Al", "Al", "Al", "As", "As", "In", "As", "As", "As", "As", "Ni", "Ni", "Ni", "Ni", "Ni", "Ni", "Ni", "Ni", "Ni", "Ni", "Si", "Si", "Si", "Si", "Si", "Si", "Si", "Si", "Si", "Si", "Ni", "Ni", "Ni", "Ni", "Ni", "Ni", "Ni", "Ni", "Ni", "Ni", "Si", "Si", "Si", "Si", "Si", "Si", "Si", "Si", "Si", "Si", "Ni", "Ni", "Ni", "Ni", "Ni", "Ni", "Ni", "Ni", "Ni", "Ni", "Si", "Si", "Si", "Si", "Si", "Si", "Si", "Si", "Si", "Si", "Ni", "Ni", "Ni", "Ni", "Ni", "Ni", "Ni", "Ni", "Ni", "Ni", "Si", "Si", "Si", "Si", "Si", "Si", "Si", "Si", "Si", "Si"], "cartesian_positions_angstrom": [[-9.484, 13.769, -15.23], [0.35, 3.984, -15.241], [-2.003, 6.256, -15.16], [-7.049, 11.384, -15.149], [-4.795, 5.755, -15.113], [-9.992, 10.98, -15.095], [-4.261, 9.02, -15.065], [-2.499, 3.507, -15.088], [-7.587, 8.526, -15.042], [0.26, 1.212, -15.125], [-2.169, 8.356, -14.187], [-7.433, 13.497, -14.229], [-4.951, 11.461, -13.921], [0.098, 6.0, -14.18], [-5.716, 7.531, -14.071], [2.281, 5.128, -13.894], [1.815, 2.763, -13.87], [-8.309, 15.598, -13.829], [-10.508, 12.626, -13.553], [-0.819, 2.958, -13.6], [-8.304, 10.182, -13.536], [-3.244, 5.199, -13.45], [-6.095, 9.657, -13.415], [-5.432, 5.752, -12.721], [-1.558, 6.575, -12.704], [-10.347, 10.353, -12.635], [-6.97, 11.898, -12.669], [-2.996, 3.018, -12.599], [-3.809, 9.483, -12.659], [-7.314, 7.707, -12.467], [0.446, 1.45, -12.502], [0.636, 4.272, -12.414], [3.071, 3.986, -11.832], [-9.135, 12.306, -11.657], [-1.428, 4.388, -11.486], [-5.173, 12.673, -11.524], [-0.571, 8.222, -11.365], [-6.365, 10.023, -10.64], [-10.502, 14.409, -10.354], [-6.203, 6.642, -10.329], [1.875, 6.096, -10.269], [-2.145, 6.503, -9.972], [-10.372, 10.518, -9.953], [-4.231, 10.353, -8.812], [-0.088, 2.054, -8.654], [-8.423, 14.536, -8.589], [-4.27, 6.337, -8.53], [-8.15, 10.368, -8.601], [-0.009, 6.219, -8.451], [-4.158, 12.4, -7.343], [-8.252, 12.441, -7.242], [0.002, 8.346, -7.222], [-4.173, 8.427, -7.249], [-0.01, 0.006, -7.255], [-0.008, 4.099, -7.225], [-6.187, 12.47, -5.91], [-10.374, 12.458, -5.93], [-2.091, 8.329, -5.905], [-6.26, 8.307, -5.92], [2.078, 4.144, -5.897], [-2.079, 4.161, -5.888], [-6.233, 10.389, -4.298], [-6.233, 14.545, -4.298], [-2.078, 6.233, -4.298], [-6.233, 6.233, -4.298], [2.078, 2.078, -4.298], [2.078, 6.233, -4.298], [-4.156, 10.389, -2.695], [-8.311, 10.389, -2.695], [0.0, 6.233, -2.695], [-4.156, 6.233, -2.695], [-8.311, 14.545, -2.695], [0.0, 2.078, -2.695], [-4.156, 12.467, -1.348], [-8.311, 12.467, -1.348], [0.0, 8.311, -1.348], [-4.156, 8.311, -1.348], [0.0, 0.0, -1.348], [0.0, 4.156, -1.348], [-6.233, 12.467, 0.0], [-10.389, 12.467, 0.0], [-2.078, 8.311, 0.0], [-6.233, 8.311, 0.0], [2.078, 4.156, 0.0], [-2.078, 4.156, 0.0], [-6.233, 10.389, 1.603], [-6.233, 14.545, 1.603], [-2.078, 6.233, 1.603], [-6.233, 6.233, 1.603], [2.078, 2.078, 1.603], [2.078, 6.233, 1.603], [-4.156, 10.389, 3.206], [-8.311, 10.389, 3.206], [0.0, 6.233, 3.206], [-4.156, 6.233, 3.206], [-8.311, 14.545, 3.206], [0.0, 2.078, 3.206], [-4.156, 12.467, 4.554], [-8.311, 12.467, 4.554], [0.0, 8.311, 4.554], [-4.156, 8.311, 4.554], [0.0, 0.0, 4.554], [0.0, 4.156, 4.554], [-6.25, 12.49, 5.888], [-10.396, 12.392, 5.858], [-2.047, 8.288, 5.965], [-6.219, 8.304, 5.898], [2.065, 4.186, 5.914], [-2.082, 4.166, 5.958], [2.06, 2.018, 7.363], [-6.316, 10.405, 7.446], [-6.295, 14.53, 7.535], [-6.192, 6.252, 7.524], [-2.083, 2.094, 7.575], [-1.959, 6.219, 7.613], [-4.196, 10.571, 8.972], [0.079, 1.848, 9.056], [-8.446, 14.457, 9.067], [-8.358, 10.416, 9.089], [-4.072, 6.472, 9.193], [0.065, 6.092, 9.284], [0.3, 3.873, 10.342], [-4.225, 8.628, 10.398], [-4.245, 12.51, 10.44], [-8.382, 16.46, 10.46], [-8.377, 12.466, 10.485], [-3.747, 5.911, 11.524], [-10.471, 11.71, 11.61], [-6.319, 8.807, 11.662], [-0.365, 7.109, 11.795], [-6.315, 12.384, 11.827], [-1.565, 3.846, 11.879], [2.165, 4.341, 12.02], [-2.842, 9.568, 12.247], [-4.459, 7.891, 13.11], [0.443, 3.004, 13.084], [-6.869, 10.459, 13.172], [-12.276, 12.381, 13.149], [-2.111, 5.675, 13.181], [1.792, 6.339, 13.214], [-7.31, 7.501, 13.284], [-10.088, 10.119, 13.264], [-9.488, 12.878, 13.264], [-4.961, 5.088, 13.304], [2.596, 2.567, 13.968], [-4.774, 10.105, 14.071], [0.019, 5.087, 14.068], [-2.412, 7.703, 14.144], [-7.349, 12.55, 14.144], [-8.203, 9.299, 14.632], [-3.198, 4.234, 14.645], [-0.612, 1.716, 14.638], [-5.644, 6.816, 14.786], [-10.698, 11.754, 14.796], [0.895, 3.344, 15.521], [-6.565, 10.847, 15.592], [-4.129, 8.417, 15.618], [-1.642, 5.859, 15.569], [-9.088, 13.345, 15.586], [3.767, 3.773, 15.604], [1.342, 6.283, 15.613], [-3.67, 11.315, 15.685], [-6.109, 13.762, 15.676], [-1.184, 8.825, 15.715], [-1.258, 3.727, 16.471], [-3.758, 6.255, 16.574], [-6.259, 8.719, 16.562], [-8.688, 11.199, 16.56], [1.233, 1.234, 16.515], [2.063, 4.543, 17.096], [-0.413, 7.052, 17.116], [-2.932, 9.562, 17.192], [-5.395, 12.03, 17.181], [-7.886, 14.541, 17.127], [0.477, 2.984, 17.955], [-2.009, 5.472, 17.987], [-4.511, 7.977, 18.078], [-6.968, 10.444, 18.04], [-9.468, 12.958, 17.984], [-2.443, 2.525, 18.05], [-4.953, 5.03, 18.127], [-7.419, 7.529, 18.149], [-9.919, 10.009, 18.105], [0.04, 0.045, 18.062], [0.118, 5.119, 18.906], [-2.374, 7.603, 18.994], [-4.841, 10.106, 19.029], [-7.342, 12.582, 18.962], [2.624, 2.633, 18.926], [-0.692, 1.795, 19.526], [-3.201, 4.243, 19.538], [-5.687, 6.767, 19.655], [-8.2, 9.272, 19.606], [-10.674, 11.776, 19.536], [0.881, 3.407, 20.387], [-1.646, 5.822, 20.422], [-4.105, 8.356, 20.54], [-6.61, 10.825, 20.478], [-9.079, 13.36, 20.404], [1.331, 6.233, 20.503], [-1.143, 8.782, 20.546], [-3.668, 11.324, 20.592], [-6.215, 13.813, 20.539], [3.824, 3.836, 20.506], [-1.31, 3.683, 21.312], [-3.726, 6.246, 21.494], [-6.205, 8.712, 21.504], [-8.755, 11.184, 21.374], [1.288, 1.315, 21.287], [2.128, 4.547, 21.95], [-0.42, 6.928, 21.954], [-2.798, 9.624, 22.011], [-5.495, 12.078, 22.023], [-7.979, 14.615, 21.974]]}, "structure_relaxed_in_r2scan": {"lattice_angstrom": [[4.156, 4.156, 0.0], [-12.467, 12.467, 0.0], [0.008, -0.935, 38.034]], "species": ["Ni", "Ni", "Ni", "Ni", "Ni", "Ni", "Ni", "Ni", "Ni", "Ni", "Si", "Si", "Si", "Si", "Si", "Ni", "Si", "Ni", "Si", "Si", "Si", "Si", "Ni", "Ni", "Ni", "Ni", "Ni", "Ni", "As", "Ni", "Ni", "Ni", "As", "As", "As", "As", "As", "In", "In", "In", "In", "In", "In", "As", "As", "As", "As", "As", "As", "Al", "Al", "Al", "Al", "Al", "Al", "As", "As", "As", "As", "As", "As", "In", "In", "In", "In", "In", "In", "As", "As", "As", "As", "As", "As", "Al", "Al", "Al", "Al", "Al", "Al", "As", "As", "As", "As", "As", "As", "In", "In", "In", "In", "In", "In", "As", "As", "As", "As", "As", "As", "Al", "Al", "Al", "Al", "Al", "Al", "As", "As", "As", "As", "As", "As", "In", "In", "In", "In", "In", "In", "As", "As", "As", "As", "As", "As", "Al", "Al", "Al", "Al", "Al", "Al", "As", "As", "In", "As", "As", "As", "As", "Ni", "Ni", "Ni", "Ni", "Ni", "Ni", "Ni", "Ni", "Ni", "Ni", "Si", "Si", "Si", "Si", "Si", "Si", "Si", "Si", "Si", "Si", "Ni", "Ni", "Ni", "Ni", "Ni", "Ni", "Ni", "Ni", "Ni", "Ni", "Si", "Si", "Si", "Si", "Si", "Si", "Si", "Si", "Si", "Si", "Ni", "Ni", "Ni", "Ni", "Ni", "Ni", "Ni", "Ni", "Ni", "Ni", "Si", "Si", "Si", "Si", "Si", "Si", "Si", "Si", "Si", "Si", "Ni", "Ni", "Ni", "Ni", "Ni", "Ni", "Ni", "Ni", "Ni", "Ni", "Si", "Si", "Si", "Si", "Si", "Si", "Si", "Si", "Si", "Si"], "cartesian_positions_angstrom": [[-9.488, 13.774, -15.238], [0.349, 3.965, -15.236], [-2.007, 6.256, -15.141], [-7.06, 11.419, -15.144], [-4.773, 5.767, -15.097], [-10.027, 11.017, -15.109], [-4.23, 9.042, -14.994], [-2.481, 3.503, -15.095], [-7.595, 8.518, -15.035], [0.26, 1.215, -15.133], [-2.131, 8.355, -14.126], [-7.448, 13.509, -14.23], [-4.956, 11.486, -13.883], [0.102, 5.971, -14.171], [-5.723, 7.554, -14.072], [2.274, 5.112, -13.896], [1.822, 2.755, -13.877], [-8.303, 15.605, -13.838], [-10.504, 12.648, -13.566], [-0.818, 2.948, -13.602], [-8.337, 10.188, -13.584], [-3.24, 5.183, -13.424], [-6.121, 9.694, -13.414], [-5.422, 5.803, -12.71], [-1.544, 6.537, -12.662], [-10.356, 10.362, -12.633], [-7.001, 11.895, -12.647], [-2.974, 2.987, -12.606], [-3.828, 9.5, -12.608], [-7.299, 7.734, -12.442], [0.443, 1.454, -12.536], [0.722, 4.149, -12.344], [3.174, 3.963, -11.782], [-9.164, 12.32, -11.652], [-1.379, 4.349, -11.465], [-5.178, 12.666, -11.508], [-0.559, 8.239, -11.379], [-6.399, 10.014, -10.684], [-10.56, 14.439, -10.377], [-6.202, 6.667, -10.317], [1.866, 6.032, -10.281], [-2.139, 6.488, -9.988], [-10.392, 10.533, -9.946], [-4.249, 10.327, -8.83], [-0.113, 2.05, -8.634], [-8.455, 14.536, -8.593], [-4.256, 6.317, -8.521], [-8.16, 10.368, -8.599], [-0.019, 6.22, -8.444], [-4.169, 12.391, -7.353], [-8.25, 12.45, -7.248], [0.005, 8.346, -7.213], [-4.174, 8.41, -7.251], [-0.006, -0.008, -7.247], [-0.014, 4.097, -7.216], [-6.189, 12.468, -5.903], [-10.369, 12.459, -5.92], [-2.093, 8.33, -5.896], [-6.266, 8.306, -5.916], [2.077, 4.145, -5.89], [-2.081, 4.16, -5.875], [-6.233, 10.389, -4.298], [-6.233, 14.545, -4.298], [-2.078, 6.233, -4.298], [-6.233, 6.233, -4.298], [2.078, 2.078, -4.298], [2.078, 6.233, -4.298], [-4.156, 10.389, -2.695], [-8.311, 10.389, -2.695], [0.0, 6.233, -2.695], [-4.156, 6.233, -2.695], [-8.311, 14.545, -2.695], [0.0, 2.078, -2.695], [-4.156, 12.467, -1.348], [-8.311, 12.467, -1.348], [0.0, 8.311, -1.348], [-4.156, 8.311, -1.348], [0.0, 0.0, -1.348], [0.0, 4.156, -1.348], [-6.233, 12.467, 0.0], [-10.389, 12.467, 0.0], [-2.078, 8.311, 0.0], [-6.233, 8.311, 0.0], [2.078, 4.156, 0.0], [-2.078, 4.156, 0.0], [-6.233, 10.389, 1.603], [-6.233, 14.545, 1.603], [-2.078, 6.233, 1.603], [-6.233, 6.233, 1.603], [2.078, 2.078, 1.603], [2.078, 6.233, 1.603], [-4.156, 10.389, 3.206], [-8.311, 10.389, 3.206], [0.0, 6.233, 3.206], [-4.156, 6.233, 3.206], [-8.311, 14.545, 3.206], [0.0, 2.078, 3.206], [-4.156, 12.467, 4.554], [-8.311, 12.467, 4.554], [0.0, 8.311, 4.554], [-4.156, 8.311, 4.554], [0.0, 0.0, 4.554], [0.0, 4.156, 4.554], [-6.251, 12.49, 5.886], [-10.396, 12.391, 5.854], [-2.05, 8.29, 5.957], [-6.224, 8.305, 5.899], [2.064, 4.192, 5.91], [-2.082, 4.161, 5.951], [2.055, 2.022, 7.361], [-6.316, 10.407, 7.457], [-6.295, 14.53, 7.54], [-6.194, 6.25, 7.534], [-2.092, 2.093, 7.589], [-1.979, 6.214, 7.617], [-4.199, 10.584, 8.981], [0.079, 1.845, 9.05], [-8.45, 14.468, 9.057], [-8.37, 10.426, 9.105], [-4.086, 6.481, 9.19], [0.051, 6.081, 9.276], [0.262, 3.868, 10.35], [-4.229, 8.622, 10.395], [-4.259, 12.52, 10.474], [-8.381, 16.462, 10.46], [-8.412, 12.483, 10.494], [-3.743, 5.948, 11.549], [-10.493, 11.711, 11.637], [-6.31, 8.814, 11.687], [-0.342, 7.104, 11.816], [-6.355, 12.41, 11.824], [-1.672, 3.827, 11.791], [2.158, 4.3, 12.022], [-2.826, 9.547, 12.234], [-4.456, 7.882, 13.098], [0.371, 3.069, 13.081], [-6.846, 10.47, 13.174], [-12.325, 12.399, 13.158], [-2.064, 5.639, 13.185], [1.838, 6.322, 13.204], [-7.338, 7.484, 13.264], [-10.037, 10.101, 13.268], [-9.491, 12.874, 13.275], [-4.947, 5.087, 13.316], [2.578, 2.568, 13.953], [-4.784, 10.079, 14.078], [0.043, 5.121, 14.096], [-2.383, 7.69, 14.11], [-7.35, 12.555, 14.145], [-8.184, 9.296, 14.65], [-3.2, 4.244, 14.642], [-0.618, 1.734, 14.668], [-5.641, 6.813, 14.767], [-10.704, 11.73, 14.776], [0.895, 3.347, 15.523], [-6.563, 10.842, 15.6], [-4.102, 8.396, 15.608], [-1.643, 5.868, 15.581], [-9.091, 13.33, 15.588], [3.782, 3.781, 15.606], [1.342, 6.313, 15.615], [-3.651, 11.311, 15.664], [-6.109, 13.761, 15.678], [-1.171, 8.827, 15.704], [-1.242, 3.748, 16.478], [-3.743, 6.257, 16.575], [-6.231, 8.724, 16.541], [-8.681, 11.202, 16.555], [1.247, 1.246, 16.507], [2.074, 4.575, 17.084], [-0.412, 7.073, 17.122], [-2.912, 9.559, 17.187], [-5.369, 12.034, 17.17], [-7.872, 14.542, 17.118], [0.499, 3.003, 17.952], [-2.001, 5.482, 17.997], [-4.498, 7.975, 18.072], [-6.946, 10.446, 18.036], [-9.456, 12.969, 17.982], [-2.449, 2.535, 18.043], [-4.951, 5.036, 18.111], [-7.406, 7.522, 18.121], [-9.925, 9.99, 18.087], [0.032, 0.031, 18.035], [0.11, 5.124, 18.898], [-2.382, 7.595, 18.999], [-4.833, 10.093, 19.018], [-7.352, 12.553, 18.962], [2.613, 2.621, 18.903], [-0.697, 1.793, 19.505], [-3.208, 4.244, 19.536], [-5.688, 6.77, 19.65], [-8.194, 9.252, 19.583], [-10.682, 11.763, 19.52], [0.883, 3.411, 20.366], [-1.647, 5.822, 20.428], [-4.099, 8.36, 20.561], [-6.605, 10.804, 20.468], [-9.09, 13.358, 20.382], [1.335, 6.251, 20.489], [-1.133, 8.794, 20.531], [-3.658, 11.326, 20.567], [-6.191, 13.81, 20.504], [3.817, 3.834, 20.456], [-1.286, 3.688, 21.294], [-3.704, 6.256, 21.493], [-6.192, 8.715, 21.512], [-8.748, 11.192, 21.334], [1.28, 1.32, 21.253], [2.139, 4.554, 21.927], [-0.418, 6.926, 21.97], [-2.771, 9.637, 21.997], [-5.49, 12.084, 22.02], [-7.967, 14.626, 21.928]]}}], "notes_on_the_results": {"notes": ["in cells 1 and 4 the two interfaces together are rich in the semiconductor's anions, as the search could choose among a face's endings and add atoms; a real contact with fewer to draw on could have another barrier", "the search could add or remove atoms at the chemical potentials given, as if from a reservoir, and the interface energy includes what that gained; had the two crystals been their only source, with pure elements left over or the alloy's proportions shifted, the same cells would give 1.76 J/m², or less if those elements reacted in turn", "along (001) this ordered alloy is a stack of pure planes, and the search tried only three of each face's four endings, so which parent compound's layer meets the contact, and a surplus of up to a plane, may come from that limit or from only a slight preference"]}, "run_times": ["structure search with the learned potential PET-MAD, 6 runs (136 to 228 atoms): 529 to 1,331 s each on 16 vCPUs (AMD EPYC, Intel Xeon).", "r²SCAN relaxation in our DFT code, 3 runs (136 to 214 atoms): 145 to 662 s each on 16 vCPUs (AMD EPYC, Intel Xeon).", "r²SCAN single point in our DFT code (136 atoms): 1,054 s on 16 vCPUs (Intel Xeon).", "r²SCAN single point in our DFT code, 3 runs (203 to 228 atoms): 133 to 160 s each on 60 vCPUs (AMD EPYC, Intel Xeon).", "r²SCAN relaxation in our DFT code (228 atoms): 203 s on 60 vCPUs (Intel Xeon)."]}